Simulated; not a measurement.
{"formula": "Na2Ag2PuTe4", "space_group": "C2/m", "property": "plasma frequency and Fermi velocity", "method": {"name": "r²SCAN+rVV10", "program": "The DFT code and BoltzTraP2 26.3.1", "known_error": "In our tests on 28 metals, its plasma frequencies missed the measured ones by 13% in the median and were mostly too high, most of all in the magnets Fe and FeSn, at 1.7 and 2.6 times the measured."}, "notes": ["BoltzTraP2 interpolated the bands from 352 irreducible k-points. The sums over the Fermi surface are at 300 K, without spin–orbit coupling. The plasma frequency is Drude's, unscreened. All electrons are taken to have one mean free path λ, which isn't calculated. Correlations that make electrons heavier are left out.", "In reality an actinide's 5f bands are much changed by spin–orbit coupling and by correlation, which are left out, so these figures are only a rough guide wherever those bands reach the Fermi level.", "These are the figures of the magnetic order that is given, and can change much with that order.", "The remaining notes are on the crystal's structure and ground state.", "A partly filled 5f shell has several states in r²SCAN, and a calculation can end in one that is up to 0.1 eV per atom above the lowest, with another gap and another ranking of the magnetic orders. In our tests, r²SCAN's volumes for metals with moments on plutonium ran from 6% too small to 10% too large.", "The ground state's moments on plutonium are the spins alone, without the orbital moments that spin–orbit coupling brings. The real moments on plutonium, and their order, may be quite different, and in many such metals they vanish.", "DFT can miss strong correlation in the 5f bands of plutonium, so the real states at the Fermi level may be quite different.", "r²SCAN+rVV10 can give a metal moments that are too large, or that the real one lacks, and can choose the wrong order."], "caution": "Some of these results are doubtful; see the notes after them.", "values": {"plasma_frequency_eV": 1.68, "rms_fermi_velocity_1e5_m_per_s": 3.2, "resistivity_times_mean_free_path_1e-16_ohm_m2": 61.3, "lowest_plasma_frequency_eV": 0.22, "highest_plasma_frequency_eV": 2.85, "resistivity_times_mean_free_path_along_best_axis_1e-16_ohm_m2": 21.7, "resistivity_times_mean_free_path_along_worst_axis_1e-16_ohm_m2": null}, "structure": {"cell": {"a": 15.746, "b": 4.362, "c": 8.084, "beta": 113.81}, "sites": [["Na", "4i", 0.129, 0, 0.5716], ["Ag", "4i", 0.3131, 0, 0.0024], ["Pu", "2a", 0, 0, 0], ["Te", "4i", 0.2125, 0, 0.236], ["Te", "4i", 0.4963, 0, 0.2635]], "relaxed_in": "r²SCAN+rVV10", "starting_structure": "a calculated one from the Alexandria database"}, "ground_state": {"method": "r²SCAN+rVV10", "program": "dft", "energy_above_hull_meV_per_atom": 18, "magnetic_order": "antiferromagnetic"}, "notes_on_the_results": {"notes": ["The plasma frequency is 2.85 eV along b, 0.49 at 3° from c and 0.22 at 3° from the normal to the bc plane, with a root mean square of 1.68. On their own k-mesh, these sums have 0.30 states per eV and atom at the Fermi level.", "The resistivity times λ is 21.7 × 10⁻¹⁶ Ω m² along b, 400 at 2° from c and 2300 at 2° from the normal to the bc plane, with a harmonic mean of 61.3. A product of over 999 isn't given as a value, since it is only rough, and the k-mesh's noise can make it far too low.", "Its free electrons move almost only along one direction. Such a metal often opens a gap by a Peierls distortion, which needs a larger cell or less symmetry than the relaxation allows.", "The remaining notes are on the crystal's structure and ground state.", "Spin–orbit coupling takes the ground state's density of states at the Fermi level from 0.30 to 0.39 per eV per atom."]}, "run_times": {"this_property": ["r²SCAN+rVV10 single point with band energies, 5 runs (18 atoms, 225 k-points, spin-polarised): from 6.2 min (bands at 64 k-points) to 9.6 min (bands at 320 k-points) on 16 vCPUs (Intel Xeon), summing to 40 min.", "BoltzTraP2, band interpolation and Boltzmann transport, 3 runs (18 atoms, 16 bands): from 4 s (64 irreducible k-points) to 4 s (352 irreducible k-points) on 4 vCPUs (AMD EPYC), summing to 12 s.", "Together these used 11 vCPU-hours."]}}